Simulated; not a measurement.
{"formula": "ScNiAl3", "space_group": "P2_1/m", "property": "electric field gradients and quadrupole couplings", "method": {"name": "r²SCAN", "program": "our DFT code", "known_error": "In our tests on 74 crystals, 83 quadrupole couplings of various elements lay typically 10% from the measured ones, and within 25% four times in five, though small ones can be far off."}, "notes": ["The gradients are for atoms at rest. Vzz is the tensor's principal value of largest size. A coupling is the size of eQVzz/h, for the isotope's tabulated quadrupole moment Q (Stone, IAEA, INDC(NDS)-0833, 2021). A site's number counts its element's sites in the structure's order.", "The gradient at Ni is less sure than the known error says. In our repeats of gradients over 0.3 × 10²¹ V/m² that passed our other checks, our DFT code's and VASP's sizes differed by over a quarter at 17 of 48 sites of Ni and 12 of 44 of Ir, against 4% of all others."], "caution": "Some of these results are doubtful; see the notes after them.", "values": {"sites": {"Sc": {"Vzz_1e21_V_per_m2": 3.08, "asymmetry": 0.08, "isotope": "45Sc", "quadrupole_coupling_size_MHz": 16.4, "highest_NQR_line_MHz": 3.51}, "Ni": {"Vzz_1e21_V_per_m2": 2.62, "asymmetry": 0.25, "isotope": "61Ni", "quadrupole_coupling_size_MHz": 10.3, "highest_NQR_line_MHz": 5.18}, "Al1": {"Vzz_1e21_V_per_m2": -2.98, "asymmetry": 0.02, "Vzz_axis": "towards a neighbouring Ni", "isotope": "27Al", "quadrupole_coupling_size_MHz": 10.6, "highest_NQR_line_MHz": 3.17}, "Al2": {"Vzz_1e21_V_per_m2": 1.96, "asymmetry": 0.75, "Vzz_axis": "at 54° to its shortest bond (to Ni)", "isotope": "27Al", "quadrupole_coupling_size_MHz": 6.96, "highest_NQR_line_MHz": 1.92}, "Al3": {"Vzz_1e21_V_per_m2": -1.69, "asymmetry": 0.8, "Vzz_axis": "towards a neighbouring Al", "isotope": "27Al", "quadrupole_coupling_size_MHz": 5.99, "highest_NQR_line_MHz": 1.64}}}, "structure": {"cell": {"a": 6.437, "b": 3.9, "c": 6.661, "beta": 105.16}, "sites": [["Sc", "2e", 0.1993, 0.25, 0.175], ["Ni", "2e", 0.4625, 0.25, 0.7405], ["Al", "2e", 0.0845, 0.25, 0.6563], ["Al", "2e", 0.6523, 0.25, 0.4816], ["Al", "2e", 0.6632, 0.25, 0.093]], "relaxed_in": "r²SCAN", "starting_structure": "a calculated one from the Alexandria database"}, "ground_state": {"method": "r²SCAN", "program": "our DFT code", "energy_above_hull_meV_per_atom": 49, "magnetic_order": "none"}, "notes_on_the_results": {"notes": ["By Löwdin's projections, Al1's p orbital along the axis of Vzz holds 0.87 electrons, and the two across it 0.74 each on average; Al2's p orbital along the axis of Vzz holds 0.73 electrons, and the two across it 0.83 each on average; Al3's p orbital along the axis of Vzz holds 0.88 electrons, and the two across it 0.79 each on average. These counts move charge from anions to cations, so they compare only between sites with like neighbours, and to about 0.03 electron. In our tests an imbalance of under 0.2 electron followed the gradient poorly.", "At Sc and Ni, a coarser mesh of k-points may change the gradient by up to a quarter, or by 0.04 × 10²¹ V/m² where it is small.", "The remaining notes are on the crystal's structure and ground state.", "Another structure of this formula, one built by analogy with a form of YNiAl₃, in space group Pnma, lies 13 meV per atom below the crystal."]}, "run_times": {"this_property": ["Our DFT code, r²SCAN single point with electric field gradients, 2 runs (10 atoms): 14 s (1,120 k-points) and 43 s (2,560 k-points) on 16 vCPUs.", "Our DFT code, r²SCAN single point (10 atoms, 560 k-points): 7 s on 16 vCPUs (AMD EPYC).", "Together these used 17 vCPU-minutes."]}}